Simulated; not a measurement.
{"formula": "NbCo2Pd", "space_group": "P4/mmm", "property": "magnetic ground state among collinear orders", "method": {"name": "r²SCAN", "program": "dft", "known_error": "On metals of V to Ni other than oxides and halides in our tests, it told rightly whether a magnet has a net moment or is an antiferromagnet in 82 of 96, made strong magnets' net moments 14% too large on average, and gave moments to 13 of 22 that have no magnetic order. Its competing phases and elements may have used any of our builds. Put on one zero, their energies agreed within 0.13 meV per atom in nine of ten, but about one magnetic run in fifty ended in another state."}, "notes": ["The moments are spins alone, and a site's is that within a sphere whose radius is about 0.4 of its atom's shortest bond.", "Moments that are too large can reverse the polarisation's sign, as they do in iron.", "r²SCAN puts the magnetic metals Cr, Fe and Co too low in energy beside many of their compounds, so one that has been made can seem unstable, most of all where that element is among its competing phases.", "In our tests r²SCAN made most magnetic metals' net moments too large, a few by over half. A weak moment can be several times too large, and even a large one may not be real."], "caution": "Some of these results are doubtful; see the notes after them.", "values": {"magnetic_order": "ferromagnetic", "kind_of_order_is_decided_in_this_method": true, "net_moment_μB_per_formula_unit": 0.89, "magnetisation_T": 0.2, "site_moments_μB": {"Nb": -0.4, "Co": 0.84}, "spin_polarisation_at_fermi_level_percent": -67, "list_of_orders": [{"order": "parallel spins", "energy_meV_per_magnetic_atom": 0}, {"order": "spins opposed in half of the Co–Co pairs at 2.70 Å, none at 3.59 Å and half at 3.81 Å (0.1 μB on Nb and 0.7 to 1.3 μB on Co)", "energy_meV_per_magnetic_atom": 35}, {"order": "spins opposed in half of the Co–Co pairs at 2.70 Å, none at 3.59 Å and all at 3.81 Å (no moment on Nb and 1.2 μB on Co)", "energy_meV_per_magnetic_atom": 39}]}, "structure": {"cell": {"a": 3.813, "c": 3.589}, "sites": [["Nb", "1a", 0, 0, 0], ["Co", "2e", 0, 0.5, 0.5], ["Pd", "1c", 0.5, 0.5, 0]], "relaxed_in": "r²SCAN", "starting_structure": "a calculated one from the Alexandria database"}, "ground_state": {"method": "r²SCAN", "program": "dft", "energy_above_hull_meV_per_atom": 117}, "notes_on_the_results": {"notes": ["By their coarse meshes of k-points, the list's energies can be several meV off.", "The polarisation is averaged over about 0.1 eV, and is negative since it favours the minority spin.", "The opposed moments on Nb are too small to count in the order's name, and over 0.5 μB they would make it ferrimagnetic.", "This is the lowest state found from nine collinear starts. The list's distances and energies, per Co, are from rougher runs with fewer k-points, on the structure relaxed from parallel spins. With the two compared states relaxed and with the full k-points, the best other state of short period (spins opposed in half of the Co–Co pairs at 2.70 Å, none at 3.59 Å and all at 3.81 Å) lies 37 meV per Co higher. An order that turns over less often, as with two layers up and two down, or unevenly, as with one spin in four, lies closer to parallel spins, at +31 meV per Co with the full k-points, but isn't counted as the best other state. The list leaves out further states, from +48 up."]}}